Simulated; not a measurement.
{"formula": "ZrMoCr", "space_group": "Imma", "property": "plasma frequency and Fermi velocity", "method": {"name": "r²SCAN", "program": "The DFT code and BoltzTraP2 26.3.1", "known_error": "In our tests on 28 metals, its plasma frequencies missed the measured ones by 13% in the median and were mostly too high, most of all in the magnets Fe and FeSn, at 1.7 and 2.6 times the measured."}, "notes": ["BoltzTraP2 interpolated the bands from 2925 irreducible k-points. The sums over the Fermi surface are at 300 K, without spin–orbit coupling. The plasma frequency is Drude's, unscreened. All electrons are taken to have one mean free path λ, which isn't calculated. Correlations that make electrons heavier are left out.", "These are the figures of the magnetic order that is given, and can change much with that order.", "The remaining notes are on the crystal's structure and ground state.", "r²SCAN puts the magnetic metals Cr, Fe and Co too low in energy beside many of their compounds, so one that has been made can seem unstable, most of all where that element is among its competing phases.", "r²SCAN can give a metal moments that are too large, or that the real one lacks, and can choose the wrong order."], "structure": {"cell": {"a": 5.221, "b": 5.179, "c": 7.623}, "sites": [["Zr", "4e", 0, 0.25, 0.6249], ["Mo", "4a", 0, 0, 0], ["Cr", "4c", 0.25, 0.25, 0.25]], "relaxed_in": "r²SCAN", "starting_structure": "a calculated one from the Materials Project"}, "values": {"plasma_frequency_eV": 2.46, "rms_fermi_velocity_1e5_m_per_s": 2.72, "resistivity_times_mean_free_path_1e-16_ohm_m2": 25.1, "lowest_plasma_frequency_eV": 1.86, "highest_plasma_frequency_eV": 2.99, "resistivity_times_mean_free_path_along_best_axis_1e-16_ohm_m2": 20.1, "resistivity_times_mean_free_path_along_worst_axis_1e-16_ohm_m2": 39.8}, "ground_state": {"method": "r²SCAN", "program": "dft", "energy_above_hull_meV_per_atom": 71, "magnetic_order": "antiferromagnetic"}, "notes_on_the_results": {"notes": ["The plasma frequency is 2.99 eV along b, 2.42 along c and 1.86 along a, with a root mean square of 2.46. On their own k-mesh, these sums have 0.54 states per eV and atom at the Fermi level.", "The resistivity times λ is 20.1 × 10⁻¹⁶ Ω m² along b, 22.3 along c and 39.8 along a, with a harmonic mean of 25.1."]}, "run_times": {"this_property": ["r²SCAN single point with band energies, 16 runs (12 atoms, 480 k-points, spin-polarised): from 28 s (bands at 80 k-points) to 63 s (bands at 487 k-points) on 16 vCPUs (AMD EPYC), summing to 13 min.", "BoltzTraP2, band interpolation and Boltzmann transport, 5 runs (12 atoms, 18 bands): from 5 s (80 irreducible k-points) to 56 s (2,925 irreducible k-points) on 4 vCPUs (AMD EPYC), summing to 84 s.", "Together these used 3.6 vCPU-hours."]}}